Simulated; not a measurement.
{"formula": "KAc(CN2)2", "space_group": "I422", "property": "orbital make-up of the electronic states", "method": {"name": "r²SCAN, with Löwdin's projections of the states", "program": "our DFT code", "known_error": "In our tests on 61 crystals, our DFT code and VASP agreed within 0.05 eV on a centre and 1 point on a share nine times in ten, but another choice of orbitals often changes a share by 10 to 60% of itself, and typically moves a centre by 0.1 eV, or by 0.3 for an early metal's d and 0.7 for a metal's p."}, "notes": ["Our DFT code projects the states on free atoms' orbitals, made orthogonal by Löwdin's method, and our own script averages over energy, so counts and shares are approximate.", "A shell's centre is the mean energy of the middle 80% of its filled states, over all its element's atoms, and its marks are the means around their 10% and 90% points. Its count includes its share of the bonds, so a formally empty shell has one too.", "What a shell has below the lowest energy that is counted, as in the 2s bands of N, O and F, is left out, so its count can be short.", "Energies are from the valence-band top, and states are counted down to −12 eV, or −17 for K 3p. A shell may have gaps between its marks, so its centre is a mean and needn't be a level. Weight in a distant band can pull a mark far out, and the centre too.", "The shares of the highest filled and the lowest empty state are means over any states that are degenerate with them. Those within 0.3 eV can differ, since a flatter band nearby can outweigh that state.", "The rest of the states lies in shells that aren't named, such as most elements' outer s, or in no orbital, as between the atoms. Most metals' empty p shells aren't projected on, so their neighbours' counts and shares take in part of that weight.", "The d shell of Ac is wide enough to take in part of the neighbours' states, so its weight in the filled states can be too high.", "The f shell of Ac is empty in the free atom, so its count is mixed in from other states, and its weight in the filled states depends much on the projection.", "The values leave out spin–orbit coupling.", "The remaining notes are on the crystal's structure and ground state.", "The gap in r²SCAN is typically 20 to 30% too narrow, by our tests."], "structure": {"cell": {"a": 5.878, "c": 6.761}, "sites": [["K", "2a", 0, 0, 0], ["Ac", "2b", 0, 0, 0.5], ["C", "4d", 0, 0.5, 0.25], ["N", "8j", 0.148, 0.648, 0.25]], "relaxed_in": "r²SCAN", "starting_structure": "a calculated one from the Alexandria database"}, "values": {"filled_shells": {"K 3p": {"electrons_per_atom": 5.9, "centre_eV": -12.13, "lower_mark_eV": -12.3, "upper_mark_eV": -12.0}, "Ac 6d": {"electrons_per_atom": 1.1, "centre_eV": -3.18, "lower_mark_eV": -5.7, "upper_mark_eV": -0.5}, "Ac 5f": {"electrons_per_atom": 0.4, "centre_eV": -2.75, "lower_mark_eV": -5.4, "upper_mark_eV": -0.4}, "C 2p": {"electrons_per_atom": 1.9, "centre_eV": -4.43, "lower_mark_eV": -5.4, "upper_mark_eV": -3.5}, "N 2p": {"electrons_per_atom": 3.9, "centre_eV": -2.64, "lower_mark_eV": -5.3, "upper_mark_eV": -0.3}}, "shares_within_0.3_eV_of_the_valence_band_top_percent": {"N 2p": 92, "Ac 6d": 2, "Ac 5f": 2, "the rest": 4}, "shares_within_0.3_eV_of_the_conduction_band_bottom_percent": {"Ac 6d": 69, "C 2p": 12, "N 2p": 7, "Ac 5f": 1, "the rest": 11}, "shares_of_the_highest_filled_state_percent": {"N 2p": 91, "Ac 5f": 5, "Ac 6d": 2, "C 2p": 1, "the rest": 1}, "shares_of_the_lowest_empty_state_percent": {"Ac 6d": 71, "C 2p": 14, "N 2p": 5, "the rest": 9}}, "ground_state": {"method": "r²SCAN", "program": "our DFT code", "energy_above_hull_meV_per_atom": 9, "magnetic_order": "none"}, "notes_on_the_results": {"notes": ["The highest energy at which K 3p holds most of the states is −11.98 eV, and the next band begins 5.90 eV above that."]}, "run_times": {"this_property": ["Our DFT code, r²SCAN single point with density of states (8 atoms, 6×6×6 k-mesh, 13×13×13 k-mesh for the density of states): 13 s on 16 vCPUs (Intel Xeon)."]}}